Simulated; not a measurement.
{"formula": "K3Na8Fe(NO3)2(SO4)6·6H2O", "space_group": "R-3", "property": "relaxed structure and formation energy", "method": {"name": "r²SCAN+U+rVV10 (U = 2.5 eV on Fe)", "program": "dft", "known_error": "On oxides and halides with a U in our tests, it missed measured formation enthalpies by 0.03 eV per atom and volumes by 2% on average. Its competing phases and elements may have used any of our builds. Put on one zero, their energies agreed within 0.13 meV per atom in nine of ten, but about one magnetic run in fifty ended in another state."}, "notes": ["The hull is built from a list of measured and predicted phases of these elements, in the same method. Most of those were relaxed by a learned potential and then loosely by DFT, which in a few left the potential's cell as it was.", "The energies of the metals with a U, and of O₂, F₂ and Cl₂, each have a shift that is fitted to measured formation enthalpies.", "A label such as Na1 counts that element's sites, in the structure's order.", "Our list of phases has no other structure of this formula, so none was compared.", "In our tests on oxides, the gap in r²SCAN with a U missed measured ones by 0.5 eV on average, and was about as often too wide as too narrow.", "r²SCAN+U+rVV10 can choose the wrong magnetic order, or give one to a crystal that really has none."], "caution": "Some of these results are doubtful; see the notes after them.", "structure": {"cell": {"a": 10.745, "c": 24.734}, "sites": [["K", "9d", 0.5, 0, 0.5], ["Na", "6c", 0, 0, 0.3728], ["Na", "18f", 0.0251, 0.5031, 0.7423], ["Fe", "3b", 0, 0, 0.5], ["N", "6c", 0, 0, 0.0723], ["H", "18f", 0.0293, 0.7938, 0.693], ["H", "18f", 0.0612, 0.229, 0.6939], ["S", "18f", 0.0104, 0.498, 0.1109], ["O", "18f", 0.0045, 0.3924, 0.9193], ["O", "18f", 0.0281, 0.7439, 0.2522], ["O", "18f", 0.0554, 0.5251, 0.8354], ["O", "18f", 0.0465, 0.1631, 0.4496], ["O", "18f", 0.0638, 0.1348, 0.9279], ["O", "18f", 0.093, 0.8728, 0.6691]], "relaxed_in": "r²SCAN+U+rVV10 (U = 2.5 eV on Fe)", "before_relaxation": {"source": "a measured one from the Crystallography Open Database", "space_group": "R-3", "cell": {"a": 10.898, "c": 24.989}, "sites": [["K", "9d", 0.5, 0, 0.5], ["Na", "6c", 0, 0, 0.3715], ["Na", "18f", 0.0227, 0.5063, 0.7426], ["Fe", "3b", 0, 0, 0.5], ["N", "6c", 0, 0, 0.0716], ["H", "18f", 0.045, 0.819, 0.692], ["H", "18f", 0.066, 0.228, 0.69], ["S", "18f", 0.0128, 0.5019, 0.1115], ["O", "18f", 0.0121, 0.397, 0.9182], ["O", "18f", 0.0353, 0.74, 0.2511], ["O", "18f", 0.0509, 0.5237, 0.8355], ["O", "18f", 0.0596, 0.1621, 0.4497], ["O", "18f", 0.0641, 0.1323, 0.9284], ["O", "18f", 0.1006, 0.88, 0.67]]}}, "values": {"formation_energy_eV_per_atom": -1.615, "energy_above_hull_meV_per_atom": 0, "band_gap_eV": 2.53, "gap_is_direct": true, "least_direct_gap_eV": 2.53, "density_g_per_cm3": 2.35, "volume_Å3_per_atom": 12.12, "magnetic_order": "ferromagnetic", "kind_of_order_is_decided_in_this_method": false, "net_moment_μB_per_formula_unit": 5.0, "dimensions_of_bonding": 2, "is_polar": false, "nearest_neighbours_Å": {"H–O": 0.98, "N–O": 1.25, "S–O": 1.47, "Fe–O": 2.0, "Na–O": 2.3, "K–O": 2.79}, "neighbours": {"K": "10 O at 2.79 to 3.01 Å", "Na1": "6 O (3 at 2.30 and 3 at 2.46 Å)", "Na2": "7 O at 2.32 to 2.67 Å", "Fe": "6 O at 2.00 Å [FeO₆ octahedron, angles 85 to 95°]", "N": "3 O at 1.25 Å", "H1": "1 O at 0.98 Å, facing 1 O at 1.78 Å (O–H···O 167°)", "H2": "1 O at 0.98 Å, facing 1 O at 1.75 Å (O–H···O 168°)", "S": "4 O (3 at 1.47 and 1 at 1.52 Å)", "O1 and O2": "1 S at 1.47 Å, 1 Na at 2.36 to 2.42 Å and 1 K at 2.79 to 3.01 Å", "O3": "1 S at 1.47 Å, 1 Na at 2.32 Å and 2 K at 2.85 and 2.91 Å", "O4": "1 S at 1.52 Å, 1 Fe at 2.00 Å (S–O–Fe 139°) and 2 Na at 2.46 and 2.67 Å", "O5": "1 N at 1.25 Å, 2 Na at 2.49 and 2.50 Å and 1 K at 2.98 Å", "O6": "2 H at 0.98 Å (103° apart) and 2 Na at 2.30 and 2.32 Å (Na–O–Na 97°)"}, "shortest_distances_of_other_pairs_Å": {"Na–N": 2.87, "Na–Fe": 3.15, "Na–Na": 3.45, "K–Na": 3.67}, "lowest_mixture_of_other_formulas": [{"formula": "Na2SO4", "space_group": "Fddd", "share_of_atoms": 0.34, "formation_energy_eV_per_atom": -2.039, "structure_is_from": "the Materials Project"}, {"formula": "(H3O)NO3·2H2O", "space_group": "P2_12_12_1", "share_of_atoms": 0.294, "formation_energy_eV_per_atom": -0.912, "structure_is_from": "the Materials Project"}, {"formula": "K3Na(SO4)2", "space_group": "P-3m1", "share_of_atoms": 0.17, "formation_energy_eV_per_atom": -2.112, "structure_is_from": "the Materials Project"}, {"formula": "KFe3(SO4)2(OH)6", "space_group": "R-3m", "share_of_atoms": 0.091, "formation_energy_eV_per_atom": -1.551, "structure_is_from": "the Materials Project"}, {"formula": "KFe(SO4)2·H2O", "space_group": "P2_1/m", "share_of_atoms": 0.063, "formation_energy_eV_per_atom": -1.641}, {"formula": "NaNO3", "space_group": "R-3c", "share_of_atoms": 0.042, "formation_energy_eV_per_atom": -1.082, "structure_is_from": "the Materials Project"}], "energy_above_that_mixture_meV_per_atom": -5}, "measured": ["Measured at an unlisted temperature: a = 10.898 Å and c = 24.989 Å (Groat and Hawthorne, American Mineralogist 71, 826, 1986; COD 9001013). The relaxed volume is 3.8% smaller. In the measured cell, the relaxed fractional coordinates put every atom but H within 0.15 Å of its measured place, and every H within 0.25 Å. A measured place of H is often rough, above all where it was found with X-rays, which hardly see H and put it too near the atom that it is bonded to.", "Measured: density 2.259 g/cm³ (ungemachite, calculated from X-ray cell).", "Measured: density 2.287 g/cm³ (ungemachite, measured specific gravity).", "Measured: volume 12.60 Å³/atom (diffraction)."], "notes_on_the_results": {"notes": ["DFT reaches this structure both by itself and after a learned potential has taken the relaxation's first steps. No distortion of lower symmetry was looked for, except any that an order of spins or orbitals brings, so the crystal may be unstable against one.", "Through its 6 O, Na1 shares a face with 1 Fe, edges with 3 Na, and corners with 3 S. Through its 7 O, Na2 shares edges with 1 Na, 1 N and 1 S, and corners with 2 Na, 1 Fe and 2 S. Through its 6 O, Fe shares faces with 2 Na, and corners with 6 Na and 6 S. Through its 3 O, N shares edges with 3 Na. Through its 4 O, S shares an edge with 1 Na, and corners with 3 Na and 1 Fe. That count leaves out K.", "The strongest bonds, judged by their lengths, form layers, and the shortest contact between those is H–O at 1.75 Å. Between atoms other than H it is O–O at 2.71 Å.", "The formation energy is relative to bcc K, bcc Na, Fe's fitted energy, N₂ molecules, H₂ molecules, orthorhombic S₈ and O₂'s fitted energy.", "The relaxed crystal is itself among the listed phases, one from the Materials Project, and the Materials Project or the COD lists a sample in its space group.", "The magnetic order is undecided, since the lowest states are too close to rank with confidence. The spins lie 10.3 Å or more apart and hardly couple, so they would be paramagnetic at all but the lowest temperatures.", "Occupations of the d shells' natural orbitals, out of 1 for each spin, with U = 2.5 eV on Fe: Fe, majority 1.00 × 3, 0.99 × 2 and minority 0.23 × 2, 0.09 × 3.", "The band gap is direct, at Γ. Both edges of the gap belong to the minority spin. The conduction bands are as low at the zone-boundary point k = (0, 0, 1.5), to within 0.01 eV. Here k is in the reciprocal axes of the conventional cell."]}, "run_times": {"relaxation_and_ground_state": ["The learned potential PET-OMat, first guess at the structure, which DFT may not use (68 atoms): 11 s on 4 vCPUs (Intel Xeon).", "r²SCAN+U+rVV10 single point, 3 runs (68 atoms, 16 k-points, spin-polarised): 4 s each on one H100 GPU, summing to 12 s.", "r²SCAN+U+rVV10 relaxation, 2 runs (68 atoms, spin-polarised): 33 s (16 k-points, 9 steps) and 34 s (4×4×4 k-mesh, 2 steps) on 16 vCPUs (AMD EPYC).", "r²SCAN+U+rVV10 relaxation, 2 runs (spin-polarised): 6 s (136 atoms, 32 k-points, 2 steps) and 8 s (68 atoms, 2×2×2 k-mesh, 8 steps) on one H100 GPU.", "r²SCAN+U+rVV10 single point (68 atoms, 16 k-points, light settings): 37 s on 16 vCPUs (AMD EPYC).", "r²SCAN+U+rVV10 single point, 5 runs (spin-polarised, light settings): from 16 s (68 atoms, 16 k-points) to 62 s (136 atoms, 16 k-points) on 16 vCPUs (AMD EPYC), summing to 2.9 min.", "r²SCAN+U+rVV10 single point with band energies (68 atoms, 4×4×4 k-mesh, bands at 14 k-points, spin-polarised): 56 s on 16 vCPUs (AMD EPYC).", "r²SCAN+U+rVV10 single point with band energies (68 atoms, 4×4×4 k-mesh, bands at 6 k-points, spin-polarised): 5 s on one H100 GPU.", "Together these used 90 vCPU-minutes and 30 s of an H100."]}}